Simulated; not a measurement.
{"formula": "AgIn2Te3At", "space_group": "Cm", "property": "electric field gradients and quadrupole couplings", "method": {"name": "r²SCAN+rVV10", "program": "dft", "known_error": "In our tests on 74 crystals, 83 quadrupole couplings of various elements lay typically 10% from the measured ones, and within 25% four times in five, though small ones can be far off."}, "notes": ["The gradients are for atoms at rest. Vzz is the tensor's principal value of largest size. A coupling is the size of eQVzz/h, for the isotope's tabulated quadrupole moment Q (Stone, IAEA, INDC(NDS)-0833, 2021). A site's number counts its element's sites in the structure's order.", "Spin–orbit coupling is left out, which can move the gradients at and beside In, Te and At. In our tests it moved some heavy elements' by next to nothing, and Bi's in Bi₂Se₃ by over half.", "We haven't compared a gradient at At with measurement, so the known error doesn't cover it.", "The remaining notes are on the crystal's structure and ground state.", "Nearly all the compounds of At from which the hull is built are copies of like elements' compounds, so a missing competing phase is likelier than usual.", "Spin–orbit coupling, left out unless a result names it, is strong in At. In our r²SCAN tests it raised four astatides' formation energies by 0.2 eV per At atom, lowered KAtF₄'s by as much, and narrowed the astatides' gaps by up to 0.9 eV.", "r²SCAN+rVV10 puts Cu's and Ag's filled d levels too high, so such a compound's gap is typically 0.6 to 1.1 eV too narrow, and can close.", "With spin–orbit coupling a gap in r²SCAN+rVV10 is usually too narrow, so it needn't be nearer the real one than the gap without."], "caution": "Some of these results are doubtful; see the notes after them.", "values": {"sites": {"Ag": {"Vzz_1e21_V_per_m2": -4.67, "asymmetry": 0.96}, "In1": {"Vzz_1e21_V_per_m2": -3.49, "asymmetry": 0.09, "Vzz_axis": "at 15° to its shortest bond (to Te)", "isotope": "115In", "quadrupole_coupling_size_MHz": 65.2, "highest_NQR_line_MHz": 10.9}, "In2": {"Vzz_1e21_V_per_m2": -3.43, "asymmetry": 0.96, "Vzz_axis": "along b", "isotope": "115In", "quadrupole_coupling_size_MHz": 64.0, "highest_NQR_line_MHz": 9.83}, "Te1": {"Vzz_1e21_V_per_m2": -32.3, "asymmetry": 0.53}, "Te2": {"Vzz_1e21_V_per_m2": -21.5, "asymmetry": 0.26}, "Te3": {"Vzz_1e21_V_per_m2": -30.0, "asymmetry": 0.63}, "At": {"Vzz_1e21_V_per_m2": 116, "asymmetry": 0.62}}}, "structure": {"cell": {"a": 14.756, "b": 4.445, "c": 7.917, "beta": 100.05}, "sites": [["Ag", "2a", 0, 0, 0], ["In", "2a", 0.2569, 0, 0.7133], ["In", "2a", 0.5013, 0, 0.4762], ["Te", "2a", 0.4479, 0, 0.7986], ["Te", "2a", 0.6956, 0, 0.4993], ["Te", "2a", 0.9251, 0, 0.2906], ["At", "2a", 0.203, 0, 0.0417]], "relaxed_in": "r²SCAN+rVV10", "starting_structure": "a guess, made by putting other elements into another crystal's structure, with its cell estimated from like compounds, by learned potentials and a fit to DFT's volumes"}, "ground_state": {"method": "r²SCAN+rVV10", "program": "dft", "energy_above_hull_meV_per_atom": 17, "magnetic_order": "none"}, "notes_on_the_results": {"notes": ["By Löwdin's projections, In1's p orbital along the axis of Vzz holds 0.58 electrons, and the two across it 0.56 each on average; In2's p orbital along the axis of Vzz holds 0.60 electrons, and the two across it 0.58 each on average. These counts move charge from anions to cations, so they compare only between sites with like neighbours, and to about 0.03 electron. In our tests an imbalance of under 0.2 electron followed the gradient poorly.", "Where the asymmetry is near 1, Vzz's sign and axis say little."]}, "run_times": {"this_property": ["r²SCAN+rVV10 single point with electric field gradients (7 atoms, 160 k-points): 73 s on 4 vCPUs (Intel Xeon).", "r²SCAN+rVV10 single point (7 atoms, 160 k-points): 89 s on 4 vCPUs (Intel Xeon).", "Together these used 11 vCPU-minutes."]}}